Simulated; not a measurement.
{"formula": "LiTiO(PO4)", "space_group": "Pnma", "property": "large polarons", "method": {"name": "r²SCAN, by Fröhlich's model and Feynman's solution of it, from the band masses, the Born charges and the vibrations at Γ", "program": "dft", "known_error": "In our tests on six simple semiconductors and halides, the electrons' coupling lay within 20% of the value that follows from measurements in five (listed by Devreese, arXiv:cond-mat/0004497) and was half of it in CuCl (whose measured phonon we took from memory), and holes, edges of d or f bands and compounds of Pb, Bi or Po weren't tested."}, "notes": ["Masses are in electron masses, at the polar phonons' energy from each band edge, and α is the Fröhlich coupling. The model leaves out short-range forces, which can trap a carrier whatever its α.", "Here k is in the reciprocal vectors of the cell that is given.", "The remaining notes are on the crystal's structure and ground state.", "In a wide-gap oxide of Ti, V, Nb, Ta, Mo or W, the gap in r²SCAN is typically 0 to 15% below the measured edge of absorption, by our tests."], "values": {"electron_frohlich_coupling": 8.96, "electron_polaron_binding_meV": null, "electron_polaron_mass_m_e": null, "hole_frohlich_coupling": 4.15, "hole_polaron_binding_meV": 400, "hole_polaron_mass_m_e": 10, "mean_longitudinal_polar_phonon_meV": 91}, "structure": {"cell": {"a": 7.377, "b": 6.385, "c": 7.244}, "sites": [["Li", "4a", 0, 0, 0], ["Ti", "4c", 0.1654, 0.25, 0.2796], ["P", "4c", 0.374, 0.25, 0.8714], ["O", "4c", 0.0489, 0.25, 0.5141], ["O", "4c", 0.206, 0.25, 0.9984], ["O", "4c", 0.3889, 0.25, 0.3456], ["O", "8d", 0.1282, 0.5563, 0.2464]], "relaxed_in": "r²SCAN", "starting_structure": "a measured one from the Crystallography Open Database"}, "ground_state": {"method": "r²SCAN", "program": "dft", "energy_above_hull_meV_per_atom": 0, "magnetic_order": "none"}, "notes_on_the_results": {"notes": ["ε∞ is 3.56 and ε₀ is 11.5, and 1/ε∞ − 1/ε₀, as a mean over directions, is 0.193. The longitudinal polar modes that screen most lie between 55 and 147 meV.", "Electrons, at Γ: the conductivity mass is 25, and α uses ⟨√m⟩² = 14. Summed over the polar modes, α is 8.96, and with a mean phonon of 91 meV the length √(ħ/2mω) is 1.7 Å. The polaron is bound by 1030 meV, and its mass is 1600. The polaron's binding and mass count as no value, since so strongly coupled a carrier may well trap itself and hop, which a large polaron's model doesn't describe. Many carriers would lie further from the edge than the band was followed, so the conductivity mass and the polaron's mass are rough.", "Holes, at the zone-boundary point k = (0, 0, 0.5): the conductivity mass is 3.2, and α uses ⟨√m⟩² = 3.0, over 2 bands. Summed over the polar modes, α is 4.15, and with a mean phonon of 91 meV the length √(ħ/2mω) is 3.8 Å. The polaron is bound by 400 meV, and its mass is 10. With the band's anisotropy, the coupling adds to the polaron's mass, to first order, as α = 4.93 would in a round band. The bands' mixing, which is left out, would make the polaron heavier. By direction and band, the masses run from about 1.6 to 9.1 or more, so one mass stands for them only roughly. So heavy a carrier, with so short a length, may really be a small polaron, which this model doesn't describe. Many carriers would lie further from the edge than the band was followed, so the conductivity mass and the polaron's mass are rough.", "Each band within 0.12 eV of an edge is calculated out to 0.4 Å⁻¹ from it, and interpolated smoothly between the calculated directions. The conductivity mass is from the carriers' mean squared speed in those bands, by Boltzmann's weights. Their kT is set to two fifths of the phonons' energy, so that a parabolic band's current would be carried at that energy.", "For the coupling and the range of masses, a band is taken as a parabola in each direction, which understates α and the polaron's mass where it flattens further out. Where it doesn't reach the phonons' energy, the parabola is fitted where it comes nearest to that, and is rough. In the coupling, a split-off band counts by its Boltzmann factor at 300 K, or is left out if it's over 0.04 eV away and flat in some direction. A polaron's mass is the conductivity mass times the factor that Feynman's whole solution gives for the ellipsoid that best fits its band."]}, "run_times": {"this_property": ["r²SCAN DFPT Γ-point phonons, permittivity and Born charges with their ground state (32 atoms, 36 k-points, further k-points of its own for the field's response): 75 s on 16 vCPUs (AMD EPYC).", "r²SCAN single point with band energies, 2 runs (32 atoms, 36 k-points, bands at 56 k-points): 14 s each on 16 vCPUs (AMD EPYC).", "r²SCAN single point with band energies (32 atoms, 36 k-points, bands at 169 k-points): 1.8 min on 4 vCPUs (Intel Xeon).", "Together these used 35 vCPU-minutes."]}}